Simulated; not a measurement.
{"formula": "C4H12Cl4S2Zr", "space_group": "Cc", "property": "spin–orbit splittings at the band edges", "method": {"name": "r²SCAN with spin–orbit coupling", "program": "dft", "known_error": "In our tests on 11 semiconductors with no atom heavier than tellurium, r²SCAN's split-off energies were typically 5% under the measured ones (in Carrier and Wei, arXiv:cond-mat/0403409), while its gaps are usually too narrow, and its spin splittings have had only one test against measurement (Sakano et al., arXiv:1205.3005)."}, "notes": ["The bands, and so the gap, were made self-consistent with spin–orbit coupling, with no atom moved.", "Coordinates of k are in the reciprocal axes of the conventional cell.", "The remaining notes are on the crystal's structure and ground state.", "In a crystal of molecules, the gap in r²SCAN+rVV10 was typically 35 to 45% narrower than by G₀W₀ in our tests."], "structure": {"cell": {"a": 6.327, "b": 25.564, "c": 8.367, "beta": 107.01}, "sites": [["Zr", "4a", 0.003, 0.1075, 0.0025], ["C", "4a", 0.0061, 0.2522, 0.0778], ["C", "4a", 0.0046, 0.4405, 0.173], ["C", "4a", 0.2085, 0.2985, 0.705], ["C", "4a", 0.3411, 0.4128, 0.0447], ["H", "4a", 0.1416, 0.2388, 0.1831], ["H", "4a", 0.0901, 0.477, 0.2183], ["H", "4a", 0.1471, 0.2597, 0.7214], ["H", "4a", 0.0772, 0.3273, 0.6869], ["H", "4a", 0.0654, 0.26, -0.0294], ["H", "4a", 0.2237, 0.4128, 0.92], ["H", "4a", 0.3477, 0.3089, 0.8123], ["H", "4a", 0.4096, 0.056, 0.5421], ["H", "4a", 0.4782, 0.3867, 1.0483], ["H", "4a", 0.4328, 0.2124, 0.6112], ["H", "4a", 0.4026, 0.4521, 0.0808], ["H", "4a", 0.3968, 0.0703, 0.7477], ["S", "4a", 0.2009, 0.3883, 0.1888], ["S", "4a", 0.2942, 0.2972, 0.5179], ["Cl", "4a", 0.1191, 0.0253, 0.926], ["Cl", "4a", 0.2016, 0.1622, 0.8553], ["Cl", "4a", 0.1934, 0.425, 0.5832], ["Cl", "4a", 0.2363, 0.1264, 0.2797]], "relaxed_in": "r²SCAN+rVV10", "starting_structure": "a measured one from the Crystallography Open Database"}, "values": {"r²SCAN_gap_without_the_coupling_eV": 3.45, "r²SCAN_gap_with_the_coupling_eV": 3.44, "valence_top_at": "near k = (0.02, 0.02, −0.04)", "conduction_bottom_at": "near k = (0.29, 0.04, −0.33)", "valence_spin_splitting_meV": 1, "valence_spin_splitting_coefficient_α_eV_Å": "under 0.05", "conduction_spin_splitting_meV": 16}, "ground_state": {"method": "r²SCAN+rVV10", "program": "dft", "energy_above_hull_meV_per_atom": 10, "magnetic_order": "none"}, "notes_on_the_results": {"notes": ["Without the coupling, neither edge is a threefold level that lies clear of the other bands, so no split-off energy is given.", "Spins at the valence edge: the band's two branches lie within 1 meV of each other. Near Γ they have no splitting that is linear in k, or one with a coefficient under 0.05 eV Å. The fit gives about 0.012, which is too small to be resolved here.", "Spins at the conduction edge: the band's two branches lie 16 meV apart, with their spins along [0 1 0]. The edge is a valley away from the k-points at which time reversal makes them meet, so it has no linear coefficient."]}, "run_times": {"this_property": ["r²SCAN single point (46 atoms, 15 k-points): 36 s on 4 vCPUs (Intel Xeon).", "r²SCAN single point (46 atoms, 60 k-points): 20 s on 16 vCPUs (AMD EPYC).", "r²SCAN single point with band energies, 2 runs (46 atoms, 15 k-points): 14 s (bands at 33 k-points) and 17 s (bands at 25 k-points) on 16 vCPUs (AMD EPYC).", "r²SCAN+SOC single point with band energies (46 atoms, 15 k-points, with a search for the band edges over many further k-points): 90 s on 16 vCPUs (AMD EPYC).", "Together these used 40 vCPU-minutes."]}}